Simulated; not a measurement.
{"formula": "C8H12Br4", "space_group": "P2_1/c", "property": "lattice thermal conductivity", "of": {"temperature_K": 300}, "method": {"name": "the phonons' Boltzmann equation with three-phonon, four-phonon and isotope scattering, and wave-like tunnelling between branches, on forces from r²SCAN+rVV10", "program": "The DFT code, phono3py 4.13 and FourPhonon 1.3, with our own scripts for the force constants", "known_error": "In our tests near 300 K, some in PBEsol, crystals that were too anharmonic for this method or had imaginary modes came out at 0.3 to 4 times the measured value."}, "notes": ["An element's sites are numbered in the order in which the structure lists them.", "Wavevectors q are in the reciprocal axes of the conventional cell.", "The remaining notes are on the crystal's structure and ground state.", "In a crystal of molecules, the gap in r²SCAN+rVV10 was typically 35 to 45% narrower than by G₀W₀ in our tests."], "caution": "Some of these results are doubtful; see the notes after them.", "values": {"conductivity_W_per_m_K": null}, "structure": {"cell": {"a": 7.294, "b": 9.596, "c": 9.121, "beta": 118.08}, "sites": [["C", "4e", 0.0133, 0.0689, 0.409], ["C", "4e", 0.0565, 0.0326, 0.2683], ["C", "4e", 0.1708, 0.0037, 0.5779], ["C", "4e", 0.2982, 0.1058, 0.7122], ["H", "4e", 0.0052, 0.182, 0.418], ["H", "4e", 0.0532, 0.5785, 0.7431], ["H", "4e", 0.2045, 0.075, 0.2868], ["H", "4e", 0.2046, 0.1822, 0.7354], ["H", "4e", 0.2731, 0.5729, 0.0648], ["H", "4e", 0.4072, 0.0561, 0.8278], ["Br", "4e", 0.1542, 0.6163, 0.4419], ["Br", "4e", 0.4729, 0.2185, 0.6447]], "relaxed_in": "r²SCAN+rVV10", "starting_structure": "a measured one from the Crystallography Open Database"}, "ground_state": {"method": "r²SCAN+rVV10", "program": "dft", "energy_above_hull_meV_per_atom": 98, "magnetic_order": "none"}, "notes_on_the_results": {"notes": ["The conductivity isn't settled, since the calculation gives its phonons a mean width of 14.4% of their frequencies, which is too wide for the method, whose limit is 8%. That width may be the method's error, since the crystal has stiff bonds, with phonons up to 3155 cm⁻¹, and where such bonds swing, as in a molecular ion, this method can overstate four-phonon scattering. Without four-phonon scattering, whose calculated rates are unsure once they are so high, the mean width would be 3.3%. The fitted force constants give no imaginary phonon.", "Much of the heat would pass by tunnelling between modes, which this method overestimates in a crystal of weakly bound layers, chains or molecules. The solution itself came to 1.96 W/(m K), as a mean over directions. That and the figures below may be far off, and count as no values. In our tests, crystals that were too anharmonic mostly came out at 0.4 to 0.9 times their measured conductivities, but CuI at 4 times. The force constants were fitted to the forces in 70 randomly displaced supercells, with Born charges found by perturbation theory with r²SCAN.", "By direction, the solution came to 2.06 W/(m K) along a, 2.66 along b and 1.36 along c, and its principal values are 1.18, 2.06 and 2.66. The lowest lies 1° from the normal to a and b. The lowest isn't settled, since much of it is tunnelling between modes, which this method overestimates across weakly bound layers or chains. The middle principal value, 2.06, may be too high, since 91% of it is tunnelling between modes, which this method overestimates across weakly bound chains or molecules.", "The heat capacity is 1.37 MJ/(m³ K). In displacements as large as classical thermal motion's, the cubic forces are 12% of the harmonic ones. The strongest bonds set that figure, which says little of a loosely held atom. Over all the modes, most of which carry little heat, the phonons' widths are on average 14.4% of their frequencies, and would be 3.3% without four-phonon scattering. Four-phonon collisions make 26% of the scattering of those that carry the heat.", "Half of the heat is carried by phonons below 25 cm⁻¹, and nine tenths below 56, in a spectrum that reaches 3155 and whose widest gap runs from 1459 to 3043. Half is carried by free paths of over 4.5 nm, in modes that hold 1.1% of the heat capacity. Half is carried by phonons that are faster than 1.3 km/s, and half by those that live longer than 4.1 ps. These medians follow whichever modes still carry the heat, so more scattering can raise them.", "By frequency, 30% of the heat is carried below 20 cm⁻¹, and from there, in steps of 10 cm⁻¹, the shares are 31, 11, 10, 9, 3 and 2%, with 4% above 80. By branch, counted from the lowest at each wavevector, the first 6 carry 30, 23, 10, 3, 4 and 2%, and the other 138 together 28%.", "These are the 8 modes with the largest shares of the heat on this mesh of 75 wavevectors, each with its number of equivalent wavevectors, its frequency, speed and lifetime, and their joint share: branch 2 at q = (0, 0, 1/5), ×2, 15 cm⁻¹, 1.7 km/s, 13 ps, 5.7%; branch 1 at q = (0, 1/3, 0), ×2, 16 cm⁻¹, 1.3 km/s, 11 ps, 4.7%; branch 2 at q = (1/5, 1/3, −1/5), ×4, 23 cm⁻¹, 1.3 km/s, 5.7 ps, 3.7%; branch 3 at q = (1/5, 0, −1/5), ×2, 25 cm⁻¹, 2.2 km/s, 4.2 ps, 3.6%; branch 1 at q = (1/5, 0, −1/5), ×2, 16 cm⁻¹, 1.5 km/s, 8.1 ps, 3.4%; branch 1 at q = (1/5, 1/3, 0), ×4, 16 cm⁻¹, 1.4 km/s, 5.0 ps, 3.2%; branch 1 at q = (0, 1/3, 1/5), ×4, 21 cm⁻¹, 1.3 km/s, 5.2 ps, 3.1%; branch 1 at q = (0, 0, 1/5), ×2, 12 cm⁻¹, 1.5 km/s, 8.7 ps, 3.0%. The modes nearest Γ also stand for the longer waves that the mesh misses, so their shares, and those of the lowest frequencies, depend on the mesh. The four-phonon rates are sampled at random, so the lifetime and share of a mode that is scattered mostly that way can be far off.", "It would be 6% higher without four-phonon scattering, the same with one isotope of each element, and the same by relaxation times, which treat every collision as resisting the flow. Tunnelling between modes gives 91% of it, or 1.8 W/(m K), which is left out of the shares of the heat above. In grains of 100 nm, whose walls scatter every phonon, it is 1.95 W/(m K), or 99% as much. That includes 1.8 W/(m K) of tunnelling, which was calculated again with the walls' scattering added to the modes' widths. Of the heat in those grains, tunnelling aside, half is carried below 25 cm⁻¹ and nine tenths below 57, and the lowest three branches carry 60%. Tunnelling isn't calculated again for the mean values without four-phonon scattering and with one isotope of each element, but is held at 1.8 W/(m K).", "By the fitted force constants, the lowest optical mode at Γ is 35 cm⁻¹, with 91% of its kinetic energy on Br (76% on Br2 and 15% on Br1); and the lowest mode of the waves that double the cell, at q = (0, 1/2, 0), is 23 cm⁻¹, with 77% of its kinetic energy on Br (41% on Br2 and 36% on Br1) and 20% on C. Under 40 cm⁻¹ the fit can be off by tens of cm⁻¹, and can hide a weak instability. A mode can be low because its atoms are heavy, so these shares needn't show which atom is held most loosely.", "At 300 K its phonons are strongly damped. Heat then also shifts their frequencies, which is left out, and can change the value by a third or more. The widths and the four-phonon share may be too high, and the conductivity too low, since the crystal has stiff bonds, with phonons up to 3155 cm⁻¹, and where such bonds swing, as in a molecular ion, this method can overstate four-phonon scattering. Hydrogen's zero-point motion is large, and its effect on the force constants is left out. In our test, r²SCAN gave LiH 1.5 times its measured conductivity, and NaH 3 times a pressed pellet's.", "In its harmonic spectrum, by frozen waves, a mode at Γ or on the zone's boundary is too soft, beside the calculation's noise, to be sure of its frequency or that it's real."]}, "run_times": {"this_property": ["Drawing of randomly displaced supercells: 10 s on 4 vCPUs (AMD EPYC).", "r²SCAN+rVV10 single point, 74 runs: from 6 s (144 atoms, 2 k-points) to 25 s (240 atoms, 4 k-points) on 16 vCPUs, summing to 16 min.", "r²SCAN DFPT permittivity and Born charges with their ground state (48 atoms, 20 k-points, further k-points of its own for the field's response): 19 s on 16 vCPUs (AMD EPYC).", "phono3py and FourPhonon, phonon Boltzmann transport with three-phonon scattering and randomly sampled four-phonon processes, after a fit of force constants to given forces (48 atoms, 75 three-phonon q-points): 25 min on 16 vCPUs (AMD EPYC).", "Together these used 11 vCPU-hours."]}}